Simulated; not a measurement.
{"fragment": "CH3C(CH)CH", "formula": "C4H5", "face": "IrAl(110)", "about": "Part of a network of reactions for the thermal atomic layer deposition of IrAl on itself. The slab was cut from the crystal at rev-vdW-DF2's lattice (a = 3.006 Å), and is 6.5 Å thick, with its lowest 50% of atoms held and Al and Ir outermost. In rev-vdW-DF2 it had the lowest surface energy, by only 1 to 3%, of 8 endings of 5 low-index faces that aren't polar, each in its smallest cell, at chemical potentials midway between those of the film's equilibria with its two neighbouring solids. In rev-vdW-DF2's tests of this slab with Cl, CO and an adatom, a finer k-mesh than the energies' moved an energy of adsorption by up to 0.04 eV (2.2%), a wider cell (where the site was the same) by 0.02 eV (1.0%), and more held layers by 0.08 eV (4.1%), where the percentages are of those energies' mean size.", "method": "Plane-wave PAW DFT. rev-vdW-DF2 made the structures and vibrations, from starts that learned potentials proposed, and r²SCAN+rVV10, optB88-vdW and RPBE are single points on those structures. optB88-vdW is close kin to rev-vdW-DF2, so their agreement shows little, and RPBE has no dispersion, so it binds large fragments too weakly. A star marks what is adsorbed. Each fragment is alone in its cell on a clean face, where a film that grows is crowded and rough. Energies are electronic, with no zero-point energy unless they say so. The slab is Al32Ir32, with its lowest 32 atoms held, in a cell of 1.02 nm² by 25 Å, with a dipole correction. Its k-mesh is 2×2 shifted for structures and 3×3 for energies, which are extrapolated from a Gaussian smearing of 0.2 eV. Each energy had a search for lower electronic states. rev-vdW-DF2's also tested for a magnet, and the other methods have spin only where it found one. Free molecules and solids were relaxed in rev-vdW-DF2 too, in cells and meshes of their own, and each method has one cutoff for them and the slab. Atoms count as bonded within 1.22 times the sum of their covalent radii plus 0.1 Å, and hollows of different stacking aren't told apart. Wavenumbers are with the slab held still, so by the reduced mass the stretch of a bond to one of its atoms is too low, by up to about half where that atom is much the lighter.", "search": "The learned potential PET-MAD relaxed 112 starts, which were made by docking it at random sites. It then tried 64 changes to the lowest. Another learned potential relaxed 144 more starts. DFT relaxed 5 of the proposed structures.", "known_errors": ["Against 9 binding energies of H, O and small molecules on Ru, Rh and Ir, derived from measurements, the mean absolute error was 0.33 eV (29% of the mean size) in rev-vdW-DF2, 0.49 (43%) in r²SCAN+rVV10, 0.33 (29%) in optB88-vdW and 0.29 (25%) in RPBE. In rev-vdW-DF2, all of them were too strong. RPBE's error is mostly that of NH₃ and two alkanes, which it binds too weakly or not at all. In rev-vdW-DF2, 7 differences between them of over 0.2 eV (0.61 on average) were 25% off, and 100% had the right sign. So rev-vdW-DF2 missed our pass mark (0.2 eV and 25%, with differences under 50% off and 85% right in sign). Trends between faces are barely tested. No measured case had a halogen, a precursor or a large ligand, or was on Mo or a compound.", "A random 75 early fragments were searched again, about three times as hard and from another seed. In rev-vdW-DF2 that found a state over 0.1 eV lower (3% of a mean formation energy) in 6 of them, by at most 0.8 eV. The larger ones among them had had about 50 to 65 starts on PET-MAD, where later ones have 112."], "first_starts_that_became_something_else_on_PET-MAD": {"cyclo[C(CH3)CHCH]*": 8}, "formation_energy_eV": {"reaction": "4 CH4(g) → CH3C(CH)CH* + 5.5 H2(g)", "rev-vdW-DF2": 3.53, "r²SCAN+rVV10": 3.9, "optB88-vdW": 3.55, "RPBE": 4.63, "range": "1.10 eV, 28% of their mean size (0.37 eV without RPBE)", "signs": "agree"}, "in_rev-vdW-DF2": {"bonded": "C to 1 Ir (×2)", "bonds_to_the_slab_Å": {"C1–Ir(s)": [2.0], "C4–Ir(s)": [1.99]}, "own_bonds_Å": {"C1–H2": 1.1, "C1–C3": 1.4, "C3–C4": 1.41, "C4–H5": 1.1, "C3–C6": 1.52, "C6–H7": 1.1, "C6–H8": 1.1, "C6–H9": 1.1}, "bader_charge_e": -0.35, "bader_charges_e": {"C1": -0.21, "H2": 0.02, "C3": -0.01, "C4": -0.21, "H5": 0.02, "C6": 0.03, "H7": 0.01, "H8": 0.01, "H9": 0.0}, "work_function_eV": {"clean": 5.22, "with_it": 4.68}, "d_band_centre_of_the_bonded_atoms_when_clean_eV": -1.69, "largest_move_of_a_slab_atom_Å": 0.15, "wavenumbers_cm-1": "34 55 156 163 169 294 363 464 657 703 791 878 911 986 1016 1123 1185 1346 1356 1383 1431 1444 2937 2983 2990 2991 3018", "poses_and_their_eV_above_it_on_the_structures_mesh": [["C to 1 Ir (×2)", 0.0], ["C to 1 Al and 1 Ir (×2)", 0.4]], "structure_Å": "C1 0.00 0.00 1.88; H2 0.52 0.73 2.52; C3 -0.70 -1.00 2.57; C4 -1.41 -2.00 1.88; H5 -1.93 -2.73 2.52; C6 -0.71 -1.02 4.09; H7 -0.36 -1.99 4.47; H8 -1.72 -0.86 4.48; H9 -0.05 -0.24 4.50; Ir(s) 0.14 0.22 -0.10; Ir(s) -1.58 -2.20 -0.10"}, "run_times": ["a search for a fragment's poses with the learned potential PET-MAD (73 atoms): 496 s on 16 vCPUs (Intel Xeon).", "relaxations with a learned potential, and not DFT (73 atoms): 15 s on one shared H100.", "rev-vdW-DF2 relaxation of a slab, 6 runs (64 to 73 atoms): 18 to 241 s each on 16 vCPUs (AMD EPYC, Intel Xeon).", "rev-vdW-DF2 single point on a slab, with a search for lower electronic states, 3 runs (64 to 73 atoms): 13 to 306 s each on 16 vCPUs (AMD EPYC, Intel Xeon).", "r²SCAN+rVV10 single point on a slab, with a search for lower electronic states, 2 runs (64 to 73 atoms): 79 to 227 s each on 16 vCPUs (AMD EPYC, Intel Xeon).", "optB88-vdW single point on a slab, with a search for lower electronic states, 2 runs (64 to 73 atoms): 30 to 65 s each on 16 vCPUs (AMD EPYC, Intel Xeon).", "RPBE single point on a slab, with a search for lower electronic states, 2 runs (64 to 73 atoms): 19 to 28 s each on 16 vCPUs (AMD EPYC).", "rev-vdW-DF2 force constants of an adsorbate by finite differences in the DFT code, 2 runs (73 atoms): 249 to 431 s each on 16 vCPUs (AMD EPYC, Intel Xeon)."]}